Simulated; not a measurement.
{"property": "how strain changes a hop's barrier", "host": "diamond", "formula": "C", "defect": "Ga on a site of C paired with a vacancy of C", "symbol": "Ga_C–v_C", "method": "Plane-wave PAW DFT, in a supercell of 256 sites with one k-point away from Γ, Gaussian smearing of 0.01 eV and no symmetry, at 0 K and without vibrations, dispersion or spin–orbit coupling. The starts are the lowest form and the highest saddle of the lowest path for long-range travel that a search with elastic bands had found in r²SCAN, without strain and with an older build. That path keeps the vacancy within 3.0 Å of the guest. r²SCAN relaxed the atoms to 0.005 eV/Å without strain, and to 0.01 at each strain of the series. The saddle, to twice those forces, came from a minimum-mode search that tested its curvature and order once but not its ends, and was mostly followed by relaxations across that mode and our own Newton steps along it. HSE06 and PBEsol each moved the atoms again, without strain. Each method has its own lattice and elastic constants, and its cutoff's middle is 450 eV in r²SCAN, 390 eV in HSE06 and 390 eV in PBEsol. Each relaxed cell was searched for lower electronic states, with an open shell's net spin held. A strained one starts from the unstrained structure and magnetic order, so another form may come lower under strain. Dipoles come from the stress less the perfect supercell's, averaged over the defect's own symmetry. Charged formation energies have Kumagai and Oba's correction, with r²SCAN's static permittivity and its slope in the strain. Their dipoles take the band edge's own slope, in place of the program's estimated offset. A barrier is a plain difference of energies.", "known_error": "This kind missed its check against measurements. The main methods missed five measured migration volumes, all small, by 93% of their mean size on average. Only one was in a host with a gap, germanium, where r²SCAN has the right sign but over twice the size. No saddle's anisotropy was checked. A migration volume can depend on the supercell's size, mostly in oxides and Ge. In r²SCAN a larger supercell changed 13 of 77 migration volumes by over 10% and 0.5 Å³, with a median of 19% among those. Ten of them were among the 32 in oxides, and two among the five in Ge.", "definitions": "Strain and stress are positive in tension. The conventional cell's a lies along x and its b in the plane of x and y, and tensors are listed as xx, yy, zz, yz, xz and xy. The elastic dipole is minus the formation energy's slope in the strain, with the atoms' chemical potentials fixed. The relaxation volume is that energy's slope in the pressure, where 1 Å³ is 6.24 meV/GPa. It's the crystal's change of volume at a fixed number of sites. An atom's listed neighbours are only its nearest, and may leave out bonds that are over about a tenth longer. So these volumes and the series leave out the new site that a vacancy's atom may take elsewhere, which its formation volume and enthalpy would include. A charged defect's values depend on where its electrons go, and have the Fermi level tied to the valence band's top unless they name the conduction band. Where a strain splits either edge, dipoles and slopes take its mean. The barrier is the saddle's energy over the lowest form's, which needn't lie beside it, and leaves out the defect's formation. The migration dipole is the saddle's less the mean over the lowest form's orientations, and a positive migration volume means that pressure raises the barrier. Under biaxial strain the crystal is a film on the named plane with a free face, and under uniaxial stress a bar along the named direction with free sides, both by linear elasticity. Slopes are for the printed orientation under each equivalent plane or direction. The series takes at each sign the one that lowers the energy most, as if the defect could turn, and does so for the form and the saddle separately, so it gives the easiest copy of this hop, which needn't be enough for long-range travel. The barrier's slopes hold only while a strain splits the lowest form's orientations by less than kT.", "notes": ["In the search its energy depended noticeably on the supercell's size.", "This charge needn't be the stable one at a given Fermi level."], "host_crystal": {"space_group": "Fd-3m", "a_b_c_Å": {"r²SCAN": [3.56, 3.56, 3.56], "HSE06": [3.545, 3.545, 3.545], "PBEsol": [3.554, 3.554, 3.554]}, "volume_per_atom_Å3": {"r²SCAN": 5.64, "HSE06": 5.57, "PBEsol": 5.61}, "bulk_modulus_GPa": {"r²SCAN": 451, "HSE06": 471, "PBEsol": 451}, "elastic_constants_in_r²SCAN_GPa": {"C11": 1113, "C12": 120, "C44": 588}, "band_gap_eV": {"r²SCAN": 4.36, "HSE06": 5.33, "PBEsol": 4.03}, "gap_under_pressure_meV_per_GPa": {"r²SCAN": 5.1, "HSE06": 5.3, "PBEsol": 5.0}}, "lowest_form": {"charge": -2, "net_spin_μB": 1, "structure_in_r²SCAN": {"point_group_within_0.04_Å": "2/m", "in_words": "One Ga lies between the sites, with 6 C at 2.02 to 2.03 Å. A site of C, which in the perfect crystal has 4 neighbours at a mean 1.54 Å, is empty, with 3 C at 1.65 to 1.66 Å from its middle. A second has the same distances. The largest moments, in μB, are 0.20 on C and 0.20 on C.", "nearest_atoms_Å": ["Ga 0.00 0.00 0.00", "C -0.56 -1.38 1.36", "C -1.38 -0.56 -1.36", "C 0.56 1.38 -1.36", "C 1.38 0.56 1.36", "C -1.38 1.38 0.56", "C 1.38 -1.38 -0.56"]}, "Bader_charges_and_volumes_in_r²SCAN": "Ga +1.45 e and 7.2 Å³", "elastic_dipole_eV": {"r²SCAN": [17.7, 17.7, 14.3, 12.8, -12.8, 16.5], "HSE06": [18.6, 18.6, 15.2, 12.8, -12.8, 16.6], "PBEsol": [15.9, 15.9, 15.9, 13.4, -13.4, 13.4]}, "relaxation_volume_Å3": {"r²SCAN": 5.9, "HSE06": 5.9, "PBEsol": 5.7}, "relaxation_volume_with_the_Fermi_level_at_the_conduction_band_Å3": {"r²SCAN": 4.2, "HSE06": 4.2, "PBEsol": 4.1}}, "saddle": {"charge": -2, "net_spin_μB": 1, "structure_in_r²SCAN": {"point_group_within_0.04_Å": "mm2", "in_words": "One Ga lies between the sites, with 1 C at 1.71 Å and 6 C at 1.96 to 2.09 Å. One C has 2 C at 1.41 Å and 1 Ga at 1.71 Å, and lies 0.44 Å from a site of C, which in the perfect crystal has 4 neighbours at a mean 1.54 Å. A site of C, which in the perfect crystal has 4 neighbours at a mean 1.54 Å, is empty, with 4 C at 1.60 to 1.83 Å from its middle. A second has the same distances. The largest moments, in μB, are 0.16 on C, 0.16 on C, 0.16 on C and 0.16 on C.", "nearest_atoms_Å": ["C 0.00 1.09 0.00", "Ga 0.00 -0.61 0.00", "C 0.91 1.68 -0.91", "C -0.91 1.68 0.91", "C -1.77 0.76 -1.77", "C 1.77 0.76 1.77", "C -0.12 -1.26 1.84", "C 0.12 -1.26 -1.84", "C 1.84 -1.26 -0.12", "C -1.84 -1.26 0.12", "C -0.98 -2.17 0.98", "C 0.98 -2.17 -0.98"]}, "Bader_charges_and_volumes_in_r²SCAN": "Ga +1.51 e and 6.7 Å³; C -0.42 e and 7.0 Å³", "elastic_dipole_eV": {"r²SCAN": [15.2, 64.5, 15.2, 0.0, -18.4, 0.0], "HSE06": [15.7, 66.0, 15.7, 0.0, -19.3, 0.0], "PBEsol": [15.1, 61.6, 15.1, 0.0, -17.9, 0.0]}, "relaxation_volume_Å3": {"r²SCAN": 11.3, "HSE06": 11.1, "PBEsol": 10.9}, "relaxation_volume_with_the_Fermi_level_at_the_conduction_band_Å3": {"r²SCAN": 9.6, "HSE06": 9.3, "PBEsol": 9.3}}, "hop": {"largest_moves_between_its_ends": "Ga by (1.4, 0.0, 1.4) Å and C by (-0.7, 0.0, -0.7) Å", "barrier_eV": {"r²SCAN": 8.15, "HSE06": 8.59, "PBEsol": 7.9}, "migration_dipole_eV": {"r²SCAN": [-1.4, 48.0, -1.4, 0.0, -18.4, 0.0], "HSE06": [-1.7, 48.6, -1.7, 0.0, -19.3, 0.0], "PBEsol": [-0.9, 45.7, -0.9, 0.0, -17.9, 0.0]}, "migration_volume_Å3": {"r²SCAN": 5.4, "HSE06": 5.1, "PBEsol": 5.2}, "slopes_of_the_barrier": {"meV_per_%_of_biaxial_strain": {"(0 0 1), (1 0 0)": {"r²SCAN": -469, "HSE06": -473, "PBEsol": -451}, "(0 1 0)": {"r²SCAN": 130, "HSE06": 151, "PBEsol": 137}}, "meV_per_%_of_strain_under_uniaxial_stress": {"[1 1 0], [1 -1 0], [0 1 1], [0 1 -1]": {"r²SCAN": -231, "HSE06": -234, "PBEsol": -223}, "[1 0 -1]": {"r²SCAN": -122, "HSE06": -120, "PBEsol": -113}, "[1 0 1]": {"r²SCAN": 250, "HSE06": 270, "PBEsol": 249}}}, "classical_rates_with_an_assumed_prefactor_of_1e13_per_s": {"at_400_°C": {"log10_of_hops_per_s": {"r²SCAN": -48.0, "HSE06": -51.3, "PBEsol": -46.1}, "factor_at_1_GPa_of_pressure": {"r²SCAN": 0.56, "HSE06": 0.58, "PBEsol": 0.57}, "range_of_the_methods_in_decades": 5.2}, "at_1000_°C": {"log10_of_hops_per_s": {"r²SCAN": -19.2, "HSE06": -21.0, "PBEsol": -18.3}, "factor_at_1_GPa_of_pressure": {"r²SCAN": 0.74, "HSE06": 0.75, "PBEsol": 0.74}, "range_of_the_methods_in_decades": 2.7}}}, "agreement_of_the_methods": "Each of the defect's volumes and slopes has 3 methods. Of the 10 that aren't close to zero, they agree on every sign, and their range is a median 5% of the largest size.", "series_in_r²SCAN": {"hydrostatic_pressure": {"volume_change_%": [-1.5, 0.0, 1.5], "pressure_GPa": [6.97, 0.0, -6.56], "lowest_form": {"mean_distance_from_Ga_to_its_6_nearest_C_Å": [2.012, 2.024, 2.035], "mean_distance_from_an_empty_site_of_C_to_its_neighbours_less_any_that_has_left_its_site_Å": [1.645, 1.655, 1.665]}, "saddle": {"mean_distance_from_Ga_to_its_1_nearest_C_Å": [1.698, 1.706, 1.713], "mean_distance_from_an_empty_site_of_C_to_its_neighbours_less_any_that_has_left_its_site_Å": [1.708, 1.72, 1.731]}, "barrier_eV": [8.374, 8.147, 7.921]}, "biaxial_strain_on_(0 0 1)_unless_another_is_named": {"strain_%": [-2.0, -1.0, 0.0, 1.0, 2.0], "stress_GPa": [-26.07, -12.54, 0.0, 11.62, 22.38], "volume_change_per_unit_strain": 1.78, "lowest_form": {"plane": ["(0 1 0)", "(0 1 0)", null, "(0 0 1)", "(0 0 1)"], "mean_distance_from_Ga_to_its_6_nearest_C_Å": [1.998, 2.011, 2.024, 2.038, 2.052], "mean_distance_from_an_empty_site_of_C_to_its_neighbours_less_any_that_has_left_its_site_Å": [1.631, 1.643, 1.655, 1.667, 1.68]}, "saddle": {"plane": ["(0 1 0)", "(0 1 0)", null, "(0 0 1)", "(0 0 1)"], "mean_distance_from_Ga_to_its_1_nearest_C_Å": [1.694, 1.7, 1.706, 1.717, 1.727], "mean_distance_from_an_empty_site_of_C_to_its_neighbours_less_any_that_has_left_its_site_Å": [1.695, 1.707, 1.72, 1.734, 1.749]}, "barrier_eV": [7.918, 8.038, 8.147, 7.694, 7.227]}, "uniaxial_stress_along_[1 1 0]_unless_another_is_named": {"strain_%": [-1.0, 0.0, 1.0], "stress_GPa": [-12.3, 0.0, 11.54], "volume_change_per_unit_strain": 0.88, "lowest_form": {"direction": ["[1 -1 0]", null, "[1 1 0]"], "mean_distance_from_Ga_to_its_6_nearest_C_Å": [2.016, 2.024, 2.03], "mean_distance_from_an_empty_site_of_C_to_its_neighbours_less_any_that_has_left_its_site_Å": [1.652, 1.655, 1.664]}, "saddle": {"direction": ["[1 0 1]", null, "[1 1 0]"], "mean_distance_from_Ga_to_its_1_nearest_C_Å": [1.704, 1.706, 1.711], "mean_distance_from_an_empty_site_of_C_to_its_neighbours_less_any_that_has_left_its_site_Å": [1.714, 1.72, 1.727]}, "barrier_eV": [8.042, 8.147, 8.086]}}, "run_times": ["r²SCAN relaxation and search for lower states of the perfect supercell, in the DFT code (256 atoms): 114 s on 8 vCPUs (AMD EPYC).", "r²SCAN relaxation and search for lower states, in the DFT code (255 atoms): 2,799 s on 8 vCPUs (Intel Xeon).", "r²SCAN relaxations and searches for lower states under strain of the perfect supercell, in the DFT code, 6 runs (256 atoms): 117 to 241 s each on 8 vCPUs (AMD EPYC).", "r²SCAN relaxations and searches for lower states under strain, in the DFT code (255 atoms): 2,048 s on 8 vCPUs (Intel Xeon).", "r²SCAN saddle search and search for lower states, in the DFT code (255 atoms): 3,338 s on 8 vCPUs (Intel Xeon).", "r²SCAN saddle searches and searches for lower states under strain, in the DFT code (255 atoms): 1,018 s on 8 vCPUs (AMD EPYC).", "HSE06 relaxation and search for lower states of the perfect supercell, in the DFT code (256 atoms): 571 s on 8 vCPUs (AMD EPYC).", "HSE06 relaxation and search for lower states, in the DFT code (255 atoms): 32 s on one H100.", "HSE06 saddle search and search for lower states, in the DFT code (255 atoms): 31 s on one H100.", "PBEsol relaxation and search for lower states of the perfect supercell, in the DFT code (256 atoms): 39 s on 8 vCPUs (AMD EPYC).", "PBEsol relaxation and search for lower states, in the DFT code (255 atoms): 337 s on 8 vCPUs (Intel Xeon).", "PBEsol saddle search and search for lower states, in the DFT code (255 atoms): 189 s on 8 vCPUs (Intel Xeon)."]}